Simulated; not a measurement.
{"formula": "V12NiGa3", "space_group": "Pmmm", "property": "Bader charges", "method": {"name": "r²SCAN, with Bader's analysis of the density", "program": "our DFT code", "known_error": "In our tests on over 100 crystals, our DFT code's and VASP's mean charges of an element differed by 0.01 e in the median, and by about 0.3 e at most, in perchlorates, where our DFT code's match a calculation with all the electrons."}, "notes": ["A Bader charge is not an oxidation state: in a salt it's usually smaller, and in an alloy it also counts how the atoms share the space.", "Our own script averages the atoms' charges, and gives any maximum of the density on a bond between two like atoms of a non-metal or metalloid to those atoms.", "Electrons between the atoms, as in an electride, count as an atom's unless the density has a maximum there.", "The remaining notes are on the crystal's structure and ground state.", "r²SCAN can give a metal moments that are too large, or that the real one lacks, and can choose the wrong order."], "caution": "The crystal's structure or ground state is in some doubt; see the notes after the results.", "values": {"mean_charges_e": {"V": 0.42, "Ni": -1.47, "Ga": -1.19}, "mean_basin_volumes_Å3": {"V": 12.1, "Ni": 16.2, "Ga": 17.1}}, "structure": {"cell": {"a": 4.736, "b": 4.727, "c": 9.497}, "sites": [["V", "2m", 0, 0.255, 0], ["V", "2n", 0, 0.2461, 0.5], ["V", "2s", 0.5, 0, 0.1164], ["V", "2s", 0.5, 0, 0.3685], ["V", "4x", 0.2555, 0.5, 0.2461], ["Ni", "1f", 0.5, 0.5, 0], ["Ga", "1h", 0.5, 0.5, 0.5], ["Ga", "2q", 0, 0, 0.2497]], "relaxed_in": "r²SCAN", "starting_structure": "a calculated one from the Alexandria database"}, "ground_state": {"method": "r²SCAN", "program": "our DFT code", "energy_above_hull_meV_per_atom": 34, "magnetic_order": "antiferromagnetic", "kind_of_order_is_decided_in_this_method": false}, "notes_on_the_results": {"notes": ["The remaining notes are on the crystal's structure and ground state.", "The magnetic order is undecided, since the lowest states are too close to rank with confidence."]}, "run_times": {"this_property": ["Our DFT code, r²SCAN single point with Bader charges (16 atoms, 448 k-points, spin-polarised): 3.4 min on 16 vCPUs (AMD EPYC)."]}}